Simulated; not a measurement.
{"formula": "MnFeAl2", "space_group": "Cmmm", "property": "altermagnetism and spin splitting", "method": {"name": "r²SCAN", "program": "dft", "known_error": "Its classing of a given order agreed with a second analysis for all 137 antiferromagnets in our tests, so it is as sure as the calculated order and structure."}, "notes": ["These values belong to the calculated collinear order, which may well not be the real one, and another order would have others.", "The remaining notes are on the crystal's structure and ground state.", "r²SCAN puts the magnetic metals Cr, Fe and Co too low in energy beside many of their compounds, so one that has been made can seem unstable, most of all where that element is among its competing phases.", "r²SCAN can give a metal moments that are too large, or that the real one lacks, and can choose the wrong order."], "structure": {"cell": {"a": 5.383, "b": 7.343, "c": 2.707}, "sites": [["Mn", "2a", 0, 0, 0], ["Fe", "2b", 0.5, 0, 0], ["Al", "4f", 0.25, 0.25, 0.5]], "relaxed_in": "r²SCAN", "starting_structure": "a calculated one from the Alexandria database"}, "values": {"is_altermagnet": false, "largest_spin_moment_within_a_sphere_μB": 3.16}, "ground_state": {"method": "r²SCAN", "program": "dft", "energy_above_hull_meV_per_atom": 4, "magnetic_order": "antiferromagnetic"}, "notes_on_the_results": {"notes": ["In the calculated order, spins are parallel out to 2.71 Å, and opposed in all of the Fe–Mn pairs at 3.67 Å and in none at 3.82 Å. The real crystal's pattern can be another.", "It isn't an altermagnet, since a translation takes one spin's atoms to the other's, which makes the two spins' bands the same at every k-point. None of the orders that were searched is one."]}}